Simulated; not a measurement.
{"material": "amorphous B₃₈Y₃₄Si₂₈ oxynitride with 42% N", "family": "silicate glasses and oxynitrides", "design": {"base": "B", "second": "Si", "second_percent": 28, "third": "Y", "third_percent": 34, "fourth": null, "fourth_percent": 0, "nitrogen": 42}, "nominal_atomic_percent": {"B": 16.13, "N": 24.17, "O": 33.38, "Si": 11.89, "Y": 14.44}, "method": "One cell of this glass, which learned potentials quenched from the melt and DFT then relaxed. One cell's values scatter about the glass's. Springs kept the hot anions from pairing. So fast a quench leaves more disorder than a real glass has, and the composition may really crystallise or unmix. VASP then calculated the cells in r²SCAN+rVV10 at one k-point, without spin. A cell counts as relaxed if no force is over 0.15 eV/Å. A learned potential proposes how the ions follow a strain or a field, and directions in which it slides are pinned. That can leave one cell's modulus a fifth too high. The moduli are Voigt's averages, an upper bound. Neighbours are counted within 1.32 times the cation's usual distance to its three nearest anions, and their means are over the cations. The mean bond length averages each kind of bond's median. The formation energy is from the elements' crystals and molecules, whose runs had their own cutoff and k-meshes, with no correction. The electrons' responses are plain r²SCAN's. The spectrum is of independent electrons on a finer mesh, with the empty bands raised by HSE06's shift. Tauc's line is fitted where α is 30,000 to 200,000 per cm, and no gap is given where it ends well below the cells' lowest transitions. The index is at 633 nm, from ε∞ in a finite field, with that spectrum's dispersion.", "check_against_measurements": {"summary": "Against measurements on dense films and bulk glasses of oxides and oxynitrides, this method's mean error, and its root-mean-square error in a change, were: density 1% low and 5% (45 cases); Young's modulus 18% low and 21% (29 cases); index 1% high and 3% (34 cases); dielectric constant κ 3% low and 37% (76 cases); Tauc gap 13% low and 23% (31 cases, and 1 with no value). Over amorphous materials of all sorts, they were 1% high and 2% for 50 bond lengths, and 1% high and 13% for 53 coordination numbers. No formation energy or thermal conductivity was compared.", "properties": {"density": {"bar": "met", "least_change_taken_as_resolved": "12%"}, "Young's modulus": {"bar": "missed, with an error in a change of 21% (23% among films), against a bar of 11% and 64% for predicting no change", "least_change_taken_as_resolved": "26%"}, "refractive index": {"bar": "missed, with an error in a change of 4.1% among films, against a bar of 3.5% and 19% for predicting no change", "least_change_taken_as_resolved": "7%"}, "dielectric constant κ": {"bar": "missed, with an error in a change of 37% (45% among films), against a bar of 15% and 90% for predicting no change", "least_change_taken_as_resolved": "57%"}, "Tauc gap": {"bar": "missed, with an error in a change of 23%, against a bar of 9% and 39% for predicting no change", "least_change_taken_as_resolved": "26%"}, "mean bond length": {"bar": "missed, with an error in a change of 2.7% among films, against a bar of 2% and 22% for predicting no change", "least_change_taken_as_resolved": "4%"}, "mean coordination number": {"bar": "missed, with an error in a change of 13% (15% among films), against a bar of 10% and 69% for predicting no change", "least_change_taken_as_resolved": "17%"}}}, "caution": "Some of these results are doubtful; see the notes after them.", "atoms_in_the_cell": {"B": 15, "N": 24, "O": 33, "Si": 12, "Y": 15}, "density_g_per_cm3": 3.671, "mean_coordination": 4.381, "mean_bond_length_angstrom": 1.939, "formation_energy_ev_per_atom": -2.394, "failures": ["It gave no elastic constants. They came out unstable, which this method's noise can cause."], "structure_from_the_learned_potential": {"cubic_cell_side_angstrom": 10.695, "positions_angstrom": {"B": [[6.038, 1.439, 3.572], [6.207, 3.023, 0.053], [5.8, 3.506, 2.337], [2.561, 3.687, 9.723], [3.347, 3.306, 3.287], [9.921, 2.405, 7.855], [8.866, 1.297, 9.124], [1.358, 5.192, 0.484], [0.431, 10.219, 5.368], [0.869, 8.023, 6.182], [7.623, 10.4, 3.541], [5.225, 4.472, 8.74], [1.704, 2.986, 7.619], [1.227, 10.491, 1.599], [3.108, 3.012, 5.763]], "N": [[8.919, 7.936, 10.546], [0.539, 3.854, 0.748], [1.88, 3.55, 6.364], [8.771, 0.223, 10.131], [7.628, 10.629, 2.112], [7.137, 6.861, 1.905], [8.626, 4.744, 2.865], [8.885, 2.424, 1.427], [5.448, 3.459, 9.572], [1.578, 7.055, 6.669], [6.76, 0.494, 4.475], [2.178, 2.602, 2.843], [6.609, 2.728, 3.228], [3.551, 3.693, 4.603], [4.955, 5.433, 7.886], [6.501, 1.66, 0.233], [0.031, 8.983, 5.744], [1.08, 0.984, 0.804], [6.4, 4.136, 1.143], [9.212, 2.752, 9.387], [2.218, 5.033, 9.843], [0.878, 0.667, 4.968], [9.159, 1.106, 7.739], [8.766, 5.099, 0.088]], "O": [[3.851, 8.309, 8.366], [7.237, 6.435, 7.265], [0.389, 5.013, 4.23], [2.181, 8.886, 10.22], [9.645, 3.33, 6.796], [6.889, 3.976, 6.591], [10.271, 7.048, 2.848], [2.912, 2.943, 0.176], [10.464, 9.139, 8.783], [2.785, 2.99, 8.539], [5.218, 6.724, 10.606], [5.368, 6.01, 5.267], [6.339, 8.78, 5.938], [3.696, 1.845, 6.179], [0.517, 6.453, 0.259], [9.021, 2.384, 4.258], [6.381, 8.912, 10.694], [4.979, 8.449, 2.066], [4.412, 10.51, 9.825], [2.401, 10.108, 2.289], [4.359, 9.904, 5.06], [4.427, 3.654, 2.371], [2.907, 7.288, 3.841], [10.082, 6.196, 8.708], [8.965, 6.378, 5.092], [7.875, 8.932, 8.213], [2.544, 0.011, 8.279], [0.653, 2.287, 8.152], [2.26, 5.625, 1.559], [6.008, 0.596, 6.967], [8.292, 9.344, 4.08], [4.881, 1.038, 2.995], [0.234, 9.52, 1.659]], "Si": [[6.076, 5.418, 6.571], [8.338, 3.057, 2.955], [9.621, 3.505, 0.257], [9.719, 5.815, 3.787], [1.611, 2.526, 1.226], [3.254, 9.552, 9.197], [5.808, 10.299, 5.694], [7.997, 1.032, 0.847], [5.991, 7.686, 0.998], [9.682, 6.492, 10.284], [8.946, 9.196, 9.407], [7.696, 5.326, 1.494]], "Y": [[0.435, 2.857, 4.662], [1.643, 7.766, 2.087], [8.929, 8.607, 2.004], [5.948, 7.814, 8.67], [4.945, 7.839, 4.201], [4.419, 1.432, 8.26], [8.6, 4.765, 8.039], [5.273, 10.561, 1.11], [7.789, 1.986, 6.109], [1.587, 7.093, 8.877], [2.955, 0.591, 4.092], [8.474, 8.198, 6.103], [2.367, 5.614, 5.13], [4.12, 5.015, 0.625], [0.641, 0.291, 9.381]]}}, "structure_relaxed_by_dft": {"cubic_cell_side_angstrom": 10.686, "positions_angstrom": {"B": [[6.025, 1.478, 3.601], [6.203, 3.007, 0.07], [5.765, 3.514, 2.362], [2.559, 3.664, 9.697], [3.303, 3.275, 3.26], [9.883, 2.397, 7.952], [8.843, 1.226, 9.164], [1.313, 5.161, 0.455], [0.507, 10.202, 5.394], [0.776, 7.882, 6.158], [7.632, 10.442, 3.575], [5.396, 4.453, 8.742], [1.699, 2.967, 7.641], [1.238, 10.475, 1.577], [3.077, 2.973, 5.811]], "N": [[8.841, 7.859, 10.519], [0.521, 3.824, 0.725], [1.86, 3.561, 6.396], [8.736, 0.154, 10.18], [7.593, 10.615, 2.146], [7.11, 6.863, 1.969], [8.585, 4.751, 2.936], [8.846, 2.412, 1.457], [5.428, 3.429, 9.585], [1.232, 6.766, 6.663], [6.744, 0.534, 4.5], [2.141, 2.58, 2.798], [6.581, 2.763, 3.264], [3.484, 3.573, 4.6], [5.22, 5.456, 7.913], [6.461, 1.64, 0.266], [0.112, 8.957, 5.719], [1.091, 0.956, 0.765], [6.365, 4.134, 1.174], [9.268, 2.623, 9.432], [2.188, 5.005, 9.804], [0.914, 0.682, 5.023], [9.16, 1.045, 7.767], [8.743, 5.049, 0.2]], "O": [[3.891, 8.249, 8.33], [7.347, 6.611, 7.06], [0.273, 5.011, 4.394], [2.23, 8.722, 10.265], [9.696, 3.239, 6.782], [7.138, 4.175, 6.32], [10.29, 7.021, 2.763], [2.911, 2.928, 0.169], [10.412, 9.078, 8.779], [2.811, 2.964, 8.524], [5.206, 6.713, 10.64], [5.25, 6.044, 5.312], [6.337, 8.849, 5.89], [3.672, 1.82, 6.26], [0.452, 6.396, 0.202], [9.008, 2.372, 4.281], [6.368, 8.914, 0.075], [4.899, 8.419, 2.092], [4.372, 10.441, 9.856], [2.413, 10.112, 2.291], [4.318, 9.943, 5.104], [4.386, 3.692, 2.392], [2.849, 7.297, 3.893], [9.989, 6.126, 8.673], [9.013, 6.567, 5.022], [7.808, 8.991, 8.239], [2.5, 10.589, 8.305], [0.665, 2.275, 8.188], [2.231, 5.615, 1.537], [5.999, 0.642, 6.994], [8.378, 9.429, 4.109], [4.87, 1.065, 3.014], [0.252, 9.487, 1.635]], "Si": [[6.204, 5.51, 6.511], [8.312, 3.054, 2.984], [9.576, 3.472, 0.247], [9.709, 5.844, 3.716], [1.589, 2.508, 1.184], [3.252, 9.446, 9.212], [5.778, 10.361, 5.704], [7.958, 1.014, 0.875], [5.959, 7.677, 1.052], [9.566, 6.39, 10.241], [8.895, 9.162, 9.442], [7.664, 5.319, 1.535]], "Y": [[0.444, 2.816, 4.655], [1.695, 7.765, 2.021], [8.919, 8.624, 1.977], [6.001, 7.735, 8.71], [4.899, 7.883, 4.236], [4.411, 1.395, 8.341], [9.269, 5.315, 6.822], [5.209, 10.542, 1.146], [7.807, 2.05, 6.185], [1.478, 7.036, 8.893], [2.962, 0.628, 4.097], [8.466, 8.472, 6.139], [2.442, 5.584, 5.145], [4.098, 5.001, 0.599], [0.598, 0.286, 9.332]]}}, "notes_on_the_results": {"known_limit": "Over the 6 cells of amorphous B₃₈Y₃₄Si₂₈ oxynitride with 42% N, 6 of the 96 B atoms have only two neighbours. The learned potential's fast quench often leaves such atoms, so boron's coordination here, and the properties that depend on it, needn't be a real glass's."}, "run_times": ["melt and quench on the learned potential PET-MAD-S 1.6 (with VASP's single points, to correct its pressure), 6 runs (99 to 101 atoms): 5,501 to 7,588 s each on 4 vCPUs (AMD EPYC).", "r²SCAN+rVV10 relaxation in VASP, 6 runs (99 to 101 atoms): 260 to 1,646 s each on 16 vCPUs (AMD EPYC, Intel Xeon).", "r²SCAN response to a field in VASP, 4 runs (99 to 101 atoms): 1,123 to 1,702 s each on 16 vCPUs (AMD EPYC, Intel Xeon).", "r²SCAN+rVV10 force constants in VASP, 4 runs (99 to 101 atoms): 489 to 1,833 s each on 16 vCPUs (AMD EPYC).", "r²SCAN+rVV10 elastic constants in VASP, 5 runs (99 to 101 atoms): 665 to 1,245 s each on 16 vCPUs (AMD EPYC, Intel Xeon).", "HSE06 levels in VASP, 4 runs (99 to 101 atoms): 185 to 298 s each on 16 vCPUs (AMD EPYC).", "r²SCAN optical spectrum in VASP, 4 runs (99 to 101 atoms): 473 to 630 s each on 16 vCPUs (AMD EPYC, Intel Xeon).", "r²SCAN+rVV10 elastic constants in VASP, with no result: 891 s on 16 vCPUs (AMD EPYC)."]}